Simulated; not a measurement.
{"formula": "MgTi3Co4", "space_group": "R-3m", "property": "relaxed structure and formation energy", "method": {"name": "r²SCAN", "program": "dft", "known_error": "On magnetic metals in our tests, it missed measured formation enthalpies by 0.08 eV per atom and volumes by 2% on average. Its competing phases and elements may have used any of our builds. Put on one zero, their energies agreed within 0.13 meV per atom in nine of ten, but about one magnetic run in fifty ended in another state."}, "notes": ["A learned potential took the relaxation's first steps, and DFT finished it. No distortion of lower symmetry was looked for, except any that an order of spins or orbitals brings, so the crystal may be unstable against one.", "The hull is built from a list of measured and predicted phases of these elements, in the same method. Most of those were relaxed by a learned potential and then loosely by DFT, which in a few left the potential's cell as it was.", "In our tests the cohesive energies of 22 transition metals missed by 0.4 eV per atom on average, and a compound carries its elements' errors in proportion.", "The states at the Fermi level are averaged over about 0.1 eV.", "A label such as Ti1 counts that element's sites, in the structure's order.", "The formation energy is relative to hcp Mg, ω-Ti (lower in r²SCAN than its usual form) and ferromagnetic fcc Co (lower in r²SCAN than its usual form).", "Our list of phases has no other structure of this formula, so none was compared.", "r²SCAN puts the magnetic metals Cr, Fe and Co too low in energy beside many of their compounds, so one that has been made can seem unstable, most of all where that element is among its competing phases. In our tests, the formation energies of CoSb, Co₂P, Zr₂Co, HfCo₂, FeGe, FeSi and Cr₃Si lay about 0.1 to 0.2 eV per atom above measured ones, but those of Pt's alloys with Cr or Fe (CrPt₃, FePt, FePt₃ and Fe₃Pt) lay about as far below.", "r²SCAN can give a metal moments that are too large, or that the real one lacks, and can choose the wrong order."], "values": {"formation_energy_eV_per_atom": -0.301, "energy_above_hull_meV_per_atom": 9, "cohesive_energy_eV_per_atom": 4.63, "band_gap_eV": 0.0, "states_at_fermi_level_per_eV_per_atom": 0.33, "unenhanced_sommerfeld_coefficient_mJ_per_K2_per_mol_of_atoms": 0.78, "density_g_per_cm3": 6.34, "volume_Å3_per_atom": 13.22, "magnetic_order": "ferromagnetic", "kind_of_order_is_decided_in_this_method": true, "net_moment_μB_per_formula_unit": 2.02, "dimensions_of_bonding": 3, "is_polar": false, "nearest_neighbours_Å": {"Ti–Co": 2.49, "Mg–Co": 2.61}, "neighbours": {"Mg": "8 Co (6 at 2.61 and 2 at 2.66 Å) and 6 Ti at 2.94 Å", "Ti1": "8 Co (2 at 2.49 and 6 at 2.55 Å) and 6 Ti at 3.01 Å", "Ti2": "8 Co at 2.53 to 2.63 Å, 3 Mg at 2.94 Å and 3 Ti at 3.01 Å", "Co1": "7 Ti (3 at 2.55, 1 at 2.56 and 3 at 2.63 Å), 1 Mg at 2.66 Å and 6 Co (3 at 2.89 and 3 at 2.97 Å)", "Co2": "5 Ti (1 at 2.49, 3 at 2.53 and 1 at 2.62 Å), 3 Mg at 2.61 Å and 3 Co at 2.97 Å"}, "lowest_mixture_of_other_formulas": [{"formula": "MgTi5Co6", "space_group": "Immm", "share_of_atoms": 0.9, "formation_energy_eV_per_atom": -0.345, "structure_is_from": "Alexandria"}, {"formula": "Co", "share_of_atoms": 0.05}, {"formula": "Mg", "share_of_atoms": 0.05}], "energy_above_that_mixture_meV_per_atom": 9}, "structure": {"cell": {"a": 4.212, "c": 20.655}, "sites": [["Mg", "3a", 0, 0, 0], ["Ti", "3b", 0, 0, 0.5], ["Ti", "6c", 0, 0, 0.2529], ["Co", "6c", 0, 0, 0.1289], ["Co", "6c", 0, 0, 0.3795]], "relaxed_in": "r²SCAN", "before_relaxation": {"source": "a calculated one from the Alexandria database", "space_group": "R-3m", "cell": {"a": 4.215, "c": 20.616}, "sites": [["Mg", "3a", 0, 0, 0], ["Ti", "3b", 0, 0, 0.5], ["Ti", "6c", 0, 0, 0.2527], ["Co", "6c", 0, 0, 0.1296], ["Co", "6c", 0, 0, 0.3804]]}}, "notes_on_the_results": {"notes": ["The relaxed crystal is itself among the listed phases, one from Alexandria."]}, "run_times": {"relaxation_and_ground_state": ["The learned potential PET-OMat, first guess at the structure, which DFT may not use (8 atoms): 10 s on 4 vCPUs (AMD EPYC).", "r²SCAN single point, 10 runs (spin-polarised): from 10 s (8 atoms, 108 k-points) to 3.4 min (16 atoms, 169 k-points, light settings) on 4 vCPUs, summing to 15 min.", "r²SCAN single point, 4 runs (16 atoms, 196 k-points, spin-polarised, light settings): 1.7 to 3.4 min each on 16 vCPUs, summing to 9.3 min.", "r²SCAN relaxation (8 atoms, 392 k-points, spin-polarised, 6 steps): 8 s on 16 vCPUs (AMD EPYC).", "r²SCAN relaxation (16 atoms, 200 k-points, spin-polarised, 6 steps): 5 s on one H100 GPU.", "r²SCAN single point, 16 runs: from 5 s (8 atoms, 338 k-points, light settings) to 55 s (16 atoms, 196 k-points, spin-polarised, light settings) on 4 vCPUs, summing to 5.7 min.", "r²SCAN single point, 8 runs (16 atoms, 196 k-points, spin-polarised, light settings): 8 to 44 s each on 16 vCPUs (AMD EPYC), summing to 2.3 min.", "r²SCAN single point (16 atoms, 432 k-points, spin-polarised): 4 s on one H100 GPU.", "r²SCAN single point, with its SCF unconverged (16 atoms, 196 k-points, spin-polarised, light settings): 12 min on 4 vCPUs (AMD EPYC 7R43).", "r²SCAN single point with band energies, 2 runs (8 atoms, 864 k-points, spin-polarised): 17 s (bands at 5 k-points) and 46 s (bands at 213 k-points) on 4 vCPUs.", "Together these used 5.4 vCPU-hours and 9 s of an H100."]}}